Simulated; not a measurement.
{"formula": "RbBiF6", "space_group": "R-3", "property": "Seebeck coefficient against doping and temperature", "of": {"carriers": "electrons"}, "method": {"name": "Boltzmann equation at a constant relaxation time, on r²SCAN's bands with spin–orbit coupling", "program": "The DFT code and BoltzTraP2 26.3.1", "known_error": "In our only tests with gaps over 1 eV in r²SCAN, on three oxides and TiCoSb, whose gaps reach 2.2 eV, it fell short of all 14 measured coefficients, typically by a third."}, "notes": ["BoltzTraP2 interpolated the bands from 75 k-points that symmetry leaves distinct, and misses further points near the edges by about 2 meV.", "Each mass is that of one parabolic band with as many electrons and the same conductivity or Seebeck coefficient.", "The values without an axis are for grains of all orientations side by side.", "While one sign of carrier conducts, the coefficient depends on how the relaxation time changes with energy, and not on its length. The second set of values has scattering in proportion to the density of states, which in doped crystals missed measurements by more, nearly always falling short, and sometimes had the wrong sign.", "The highest power factor is sought among the dopings of 10¹⁷ to 10²¹ per cm³ that give the coefficient the carriers' own sign, and leave the Fermi level within 0.5 eV of the gap.", "Doping only moves the Fermi level in the static crystal's bands, which is crude at 10²¹ per cm³. Phonon drag and polarons are left out, and whether the crystal can be so doped or so heated isn't calculated.", "The remaining notes are on the crystal's structure and ground state.", "The gap of a halide in r²SCAN is typically 25 to 35% too narrow, by our tests."], "structure": {"cell": {"a": 7.713, "c": 7.796}, "sites": [["Rb", "3a", 0, 0, 0], ["Bi", "3b", 0, 0, 0.5], ["F", "18f", 0.0551, 0.2301, 0.6543]], "relaxed_in": "r²SCAN", "starting_structure": "a calculated one from the Materials Project"}, "values": {"net_doping_per_cm3": [1e+18, 1e+19, 1e+20, 1e+21], "seebeck_coefficient_microvolt_per_K": {"300 K": [-516, -320, -142, -37], "600 K": [-609, -412, -221, -71], "900 K": [-664, -466, -271, -99]}, "seebeck_coefficient_with_scattering_by_density_of_states_microvolt_per_K": {"300 K": [-459, -265, -96, 0], "600 K": [-548, -351, -162, -12], "900 K": [-601, -403, -209, -35]}, "seebeck_coefficient_by_axis_microvolt_per_K": {"a": {"300 K": [-516, -320, -141, -37], "600 K": [-609, -411, -221, -70], "900 K": [-663, -465, -271, -98]}, "c": {"300 K": [-516, -320, -142, -38], "600 K": [-610, -413, -222, -72], "900 K": [-665, -467, -272, -99]}}, "conductivity_over_relaxation_time_1e18_per_ohm_m_s": {"300 K": [0.022, 0.22, 2.1, 14], "600 K": [0.019, 0.19, 1.8, 13], "900 K": [0.015, 0.15, 1.4, 10]}, "conductivity_over_relaxation_time_by_axis_1e18_per_ohm_m_s": {"a": {"300 K": [0.022, 0.22, 2.1, 14], "600 K": [0.019, 0.19, 1.8, 13], "900 K": [0.015, 0.15, 1.4, 10]}, "c": {"300 K": [0.021, 0.21, 2.0, 14], "600 K": [0.019, 0.18, 1.8, 13], "900 K": [0.015, 0.15, 1.4, 10]}}, "fermi_level_above_the_conduction_band_bottom_eV": {"300 K": [-0.09, -0.03, 0.05, 0.24], "600 K": [-0.24, -0.12, 0.01, 0.22], "900 K": [-0.42, -0.24, -0.06, 0.18]}, "conductivity_mass_in_electron_masses": {"300 K": [1.3, 1.3, 1.4, 2.0], "600 K": [1.5, 1.5, 1.6, 2.2], "900 K": [1.9, 1.9, 2.0, 2.8]}, "seebeck_mass_in_electron_masses": {"300 K": [1.2, 1.2, 1.2, 1.3], "600 K": [1.2, 1.2, 1.2, 1.2], "900 K": [1.2, 1.2, 1.2, 1.2]}, "highest_power_factor_over_relaxation_time_1e10_W_per_m_K2_s": {"300 K": 4.1, "600 K": 9.9, "900 K": 14}, "doping_at_that_power_factor_per_cm3": {"300 K": 1e+20, "600 K": 2e+20, "900 K": 3e+20}, "seebeck_coefficient_at_that_power_factor_microvolt_per_K": {"300 K": -139, "600 K": -156, "900 K": -174}, "gap_of_these_bands_eV": 3.91}, "ground_state": {"method": "r²SCAN", "program": "dft", "energy_above_hull_meV_per_atom": 0, "magnetic_order": "none"}, "notes_on_the_results": {"notes": ["The bands have a gap of 3.91 eV, against a gap of 3.88 eV without spin–orbit coupling.", "Within 0.3 eV of their bottom, the conduction bands have minima at Γ (one valley)."]}, "run_times": {"this_property": ["r²SCAN+SOC single point with band energies, 2 runs (8 atoms, 81 k-points): 7 s (bands at 50 k-points) and 7 s (bands at 65 k-points) on 16 vCPUs (Intel Xeon).", "BoltzTraP2, band interpolation and Boltzmann transport (8 atoms, 14 bands, 75 irreducible k-points): 6 s on 4 vCPUs (AMD EPYC).", "BoltzTraP2, band interpolation and search for valleys (8 atoms, 14 bands, 75 irreducible k-points): 2 s on 4 vCPUs (AMD EPYC).", "Together these used 4.3 vCPU-minutes."]}}